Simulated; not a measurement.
{"title": "On α-PdCl₂(110), one Pd atom takes 1 OH in exchange for the surface's halide", "sort": "ligand exchange", "process": "A model of a step in thermal atomic layer etching. Materials and reagents are varied systematically, so this pair needn't be a known or workable etch.", "surface": "α-PdCl₂(110). The reacting atom is one of the top Pd atoms, chosen for its low coordination. It starts with 4 Cl as neighbours, of which no Cl is terminal.", "notation": "Each energy is that of its equation's right side less the left, so it's negative where energy is released. What isn't in square brackets is a gas.", "series": [{"series": "On chlorides, heavier halides and chlorinated surfaces, a metal atom takes 1 OH in exchange for the surface's halide", "what_changes": "the surface", "here": "α-PdCl₂(110)"}, {"series": "On α-PdCl₂(110), one Pd atom takes 1 of an anionic ligand in exchange for the surface's halide", "what_changes": "the ligand", "here": "OH"}, {"series": "On α-PdCl₂(110), one Pd atom takes one OH after another", "what_changes": "their number", "here": 1}], "method": {"slab": "The slab was cut from the crystal, at r²SCAN+rVV10's lattice, as a stoichiometric and nonpolar one whose ending the learned potential PET-MAD chose. Both its sides were relaxed in r²SCAN+rVV10 before its lowest atoms were held. For this record DFT relaxed all but the 20 held atoms of the slab's 72 (Pd₂₄Cl₄₈), in a periodic cell of 13.30 by 13.30 Å at 61° (1.55 nm²) that is 30 Å high.", "dft": "Plane-wave PAW DFT in our DFT code, with a cutoff of 570 eV (around which the plane waves fade out), a 2×2 mesh of k-points shifted from Γ by 0.5 and 0.5 of a step, Gaussian smearing of 0.02 eV and a dipole correction. Each gas is one molecule in a box, at the same cutoff. Structures were converged on r²SCAN+rVV10's own forces, to 0.03 eV/Å unless a doubt says otherwise, by our optimiser, in which a learned potential only chooses the next point. Each energy is then a single point with a search for lower electronic states, magnetic ones included. The values in HSE06-D3(BJ), rev-vdW-DF2 and RPBE are such single points on r²SCAN+rVV10's structures, and not those methods' own minima or saddles. RPBE has no dispersion term, so can put a state that dispersion binds, as it does a large adsorbed molecule, far too high.", "search": "Each changed surface was searched with the potential PET-MAD-S 1.6, learned from r²SCAN without spin, with D3(BJ) added, in 144 to 624 relaxations from random starts, short hot dynamics, ligands placed anew and hops of anions. Only forms in which every ligand is whole and bonded to the reacting atom, and no other metal atom has moved by over 1.6 Å, were counted. Those counts include a deeper search, from new starts and with more moves of anions, for the surface without its Pd atom and 2 Cl. The vacancy was also searched without the limit on moves. Molecules' shapes and spins were searched with the learned potential OrbMol-v2. DFT relaxed the lowest one or few of each, and its own lowest is given. A lower form may exist.", "crystal": "The bulk crystal is PdCl₂ in the space group Pnnm, relaxed in r²SCAN+rVV10, with a 6×2×6 mesh of k-points."}, "known_errors": ["This sort missed our check against the temperatures at which chlorosilanes and TiCl₄ begin to etch fluoride powders, which tests only an order. Over 17 cases, the energy of an atom's whole removal from one flat face in r²SCAN+rVV10 put 28 of 38 like pairs (74%) in the measured order, where the mark was 75% and chance gives 50%. Those cases rest on seven slabs, and no other ligand or sort of surface was tested.", "A search with twice the effort and another seed led DFT to a form of one of the changed surfaces over 0.1 eV lower in 11 of 46 repeated cases (by up to 1.33 eV). Those repeats were made without any deeper search. On halides, slabs with 1.5 to 2.1 times the atoms changed 12 cases' energies by 0.076 eV on average (2.1% of their mean size), and by at most 0.22. VASP, on the same structures and where it found the same total moments, changed 26 cases' energies by 0.035 eV on average (1.3% of their mean size), and by at most 0.18. A finer k-mesh changed 24 cases' energies by 0.007 eV on average (0.2% of their mean size), and by at most 0.08.", "With two or more ligands on the atom, one search alone can miss a far lower form. ", "Molecules and crystals passed our check of the changes between like cases, against measured or tabulated enthalpies, which include the vibrations that these energies lack. r²SCAN+rVV10's mean errors, with their shares of the enthalpies' mean size, were 0.17 eV (5%) for 19 sublimations of halides, 0.10 eV (9%) for 13 gaseous dimers and adducts, 0.31 eV (33%) for 9 gas reactions that each exchange two to four F for Cl (half of it from InF₃ alone) and 0.33 eV (35%) for 4 reactions that form gaseous acetylacetonates. In the first two groups its values mostly lie above the enthalpies. On r²SCAN+rVV10's structures the four shares were 4, 8, 50 and 52% in HSE06-D3(BJ); 11, 10, 39 and 46% in rev-vdW-DF2; 43, 42, 41 and 53% in RPBE; 4, 5, 35 and 24% in ωB97M-V.", "Energies are electronic ones, extrapolated to no smearing, with no zero-point, thermal or entropy terms and no spin–orbit coupling. They hold for this slab and coverage, and the slab's size wasn't varied for this case.", "These are differences between minima. No barrier was calculated, nor any decomposition of the ligands, and each gas is the one written molecule, though some would condense or form larger ones."], "values": [{"quantity": "energy to take up the last ligand from its acid", "definition": "[the starting surface] + H₂O → [the surface with 1 OH on its Pd atom and 1 Cl fewer] + HCl", "eV": {"r²SCAN+rVV10": 0.8, "HSE06-D3(BJ)": 0.94, "rev-vdW-DF2": 0.78, "RPBE": 0.69}, "agreement": "The 3 methods with dispersion agree on the sign, and span 0.16 eV, or 20% of r²SCAN+rVV10's value. RPBE, without dispersion, has the same sign as r²SCAN+rVV10."}, {"quantity": "energy for the atom to leave with its ligands", "definition": "[the surface with 1 OH on its Pd atom and 1 Cl fewer] → [the surface without its Pd atom and 2 Cl] + PdCl(OH)", "eV": {"r²SCAN+rVV10": 5.29, "HSE06-D3(BJ)": 5.48, "rev-vdW-DF2": 4.62, "RPBE": 2.43}, "agreement": "The 3 methods with dispersion agree on the sign, and span 0.86 eV, or 16% of r²SCAN+rVV10's value. RPBE, without dispersion, has the same sign as r²SCAN+rVV10."}, {"quantity": "energy for the atom to leave as its plain halide", "definition": "[the starting surface] → [the surface without its Pd atom and 2 Cl] + PdCl₂", "eV": {"r²SCAN+rVV10": 5.25, "HSE06-D3(BJ)": 5.58, "rev-vdW-DF2": 4.62, "RPBE": 2.37}, "agreement": "The 3 methods with dispersion agree on the sign, and span 0.96 eV, or 18% of r²SCAN+rVV10's value. RPBE, without dispersion, has the same sign as r²SCAN+rVV10."}, {"quantity": "energy of the whole removal from this site", "definition": "[the starting surface] + H₂O → [the surface without its Pd atom and 2 Cl] + PdCl(OH) + HCl", "eV": {"r²SCAN+rVV10": 6.08, "HSE06-D3(BJ)": 6.43, "rev-vdW-DF2": 5.41, "RPBE": 3.11}, "agreement": "The 3 methods with dispersion agree on the sign, and span 1.02 eV, or 17% of r²SCAN+rVV10's value. RPBE, without dispersion, has the same sign as r²SCAN+rVV10."}, {"quantity": "energy of the vacancy's healing", "definition": "[the surface without its Pd atom and 2 Cl] → [the surface without its Pd atom and 2 Cl, with its other metal atoms free to change sites]", "eV": {"r²SCAN+rVV10": -1.26, "HSE06-D3(BJ)": -1.17, "rev-vdW-DF2": -1.23, "RPBE": -1.37}, "agreement": "The 3 methods with dispersion agree on the sign, and span 0.09 eV, or 7% of r²SCAN+rVV10's value. RPBE, without dispersion, has the same sign as r²SCAN+rVV10."}, {"quantity": "energy of the whole removal from the bulk crystal", "definition": "[one Pd atom's share of the bulk crystal] + H₂O → PdCl(OH) + HCl", "eV": {"r²SCAN+rVV10": 3.79, "HSE06-D3(BJ)": 3.89, "rev-vdW-DF2": 3.48, "RPBE": 2.22}, "agreement": "The 3 methods with dispersion agree on the sign, and span 0.41 eV, or 11% of r²SCAN+rVV10's value. RPBE, without dispersion, has the same sign as r²SCAN+rVV10."}], "notes": ["For PdCl(OH), a form whose total moment is 2 μB smaller lies only 0.25 eV higher in r²SCAN+rVV10. The other methods didn't calculate it.", "For PdCl₂, a form whose total moment is 2 μB smaller lies only 0.21 eV higher in r²SCAN+rVV10. The other methods didn't calculate it.", "The energies of leaving and removal are to the vacancy at the atom's own site. Adding the energy of healing gives them once its neighbours have moved."], "states": {"about": "All of these are r²SCAN+rVV10's, unless a key names another method. An atom's number is its place in the cell, and a bonded neighbour is any atom within about 1.3 times the sum of the covalent radii. Atoms' moments are Hirshfeld's. A slab's gap and edges are those of the whole thin slab at its k-points, surface states and underside included, so they aren't the material's own. Those points omit Γ, so they can overstate even the slab's gap, and serve only to compare states. Where a molecule has no bound empty level, its LUMO is a state of its box. The dipole is the whole cell's, and is positive where its positive end is on top. Numbers differ from state to state. Positions are those of the reacting atom, its ligands and their bonded neighbours, or of the atoms around a vacancy, with the vacuum along +z.", "each": [{"state": "the starting surface", "formula": "Pd₂₄Cl₄₈", "bonded_neighbours_Å": {"Pd15": "Cl58 2.31, Cl59 2.31, Cl60 2.31, Cl69 2.31"}, "bonds_that_tie_it_to_the_surface_Å": {"Pd15": [2.31, 2.31, 2.31, 2.31]}, "bader_charges_e": {"Pd15": 0.69}, "gap_eV": {"r²SCAN+rVV10": 1.17, "HSE06-D3(BJ)": 2.55}, "band_edges_from_the_vacuum_eV": {"r²SCAN+rVV10": {"highest_filled": -6.67, "lowest_empty": -5.5}, "HSE06-D3(BJ)": {"highest_filled": -7.51, "lowest_empty": -4.96}}, "dipole_e_Å": 0.0, "positions_Å": "Pd15 13.48 4.01 14.07; Cl58 12.97 1.76 14.23; Cl59 11.26 4.66 14.22; Cl60 13.98 6.27 14.00; Cl69 15.70 3.36 14.00"}, {"state": "the surface with 1 OH on its Pd atom and 1 Cl fewer", "formula": "Pd₂₄HOCl₄₇", "bonded_neighbours_Å": {"Pd15": "O72 2.04, Cl59 2.31, Cl68 2.31, Cl58 2.34"}, "bonds_that_tie_it_to_the_surface_Å": {"Pd15": [2.31, 2.31, 2.34]}, "ligands'_bonds_to_metal_atoms_Å": ["OH: O72–Pd15 2.04, O72–Pd22 2.04"], "rise_from_its_starting_place_Å": -0.05, "bader_charges_e": {"Pd15": 0.76, "O72": -0.99, "sum over the ligands": -0.41}, "gap_eV": {"r²SCAN+rVV10": 1.06, "HSE06-D3(BJ)": 2.46}, "band_edges_from_the_vacuum_eV": {"r²SCAN+rVV10": {"highest_filled": -6.7, "lowest_empty": -5.65}, "HSE06-D3(BJ)": {"highest_filled": -7.58, "lowest_empty": -5.12}}, "dipole_e_Å": -0.11, "positions_Å": "Pd15 13.56 3.97 14.02; Pd22 15.19 1.20 14.02; Cl58 11.31 4.58 14.17; Cl59 13.95 6.24 14.01; Cl68 15.81 3.42 14.00; O72 13.31 1.95 14.14; H73 12.81 1.66 13.35"}, {"state": "H₂O", "formula": "H₂O", "bonded_neighbours_Å": {"H1": "O2 0.96"}, "bader_charges_e": {"H1": 0.57, "O2": -1.14}}, {"state": "HCl", "formula": "HCl", "bonded_neighbours_Å": {"H1": "Cl2 1.28"}, "bader_charges_e": {"H1": 0.29, "Cl2": -0.29}}, {"state": "the surface without its Pd atom and 2 Cl", "formula": "Pd₂₃Cl₄₆", "other_starts_relaxed_by_dft_lie_higher_by_eV": [0.06, 0.14, 0.23, 0.41], "bonded_neighbours_Å": {"Cl57": "Pd16 2.24", "Cl66": "Pd21 2.24", "Pd16": "Cl57 2.24, Cl60 2.31, Cl59 2.38, Cl41 2.42", "Pd21": "Cl66 2.24, Cl65 2.31, Cl62 2.38, Cl40 2.42"}, "gap_eV": {"r²SCAN+rVV10": 0.56, "HSE06-D3(BJ)": 1.68}, "dipole_e_Å": -0.51, "positions_Å": "Pd16 12.09 7.14 13.87; Pd21 15.55 1.28 13.87; Cl57 14.22 6.67 14.40; Cl66 16.16 3.37 14.40"}, {"state": "PdCl(OH)", "formula": "PdHOCl", "other_starts_relaxed_by_dft_lie_higher_by_eV": [0.25], "bonded_neighbours_Å": {"Pd1": "O3 1.89, Cl2 2.20"}, "bader_charges_e": {"Pd1": 0.81, "Cl2": -0.44, "O3": -0.94}, "moments_muB": {"molecule": 2.0, "Pd1": 1.26, "O3": 0.42, "Cl2": 0.3}, "homo_lumo_gap_eV": {"r²SCAN+rVV10": 1.06, "HSE06-D3(BJ)": 2.32}, "positions_Å": "Pd1 7.95 7.89 8.84; Cl2 8.65 9.17 10.49; O3 7.36 6.83 7.39; H4 7.37 7.20 6.49"}, {"state": "PdCl₂", "formula": "PdCl₂", "other_starts_relaxed_by_dft_lie_higher_by_eV": [0.21], "bonded_neighbours_Å": {"Pd1": "Cl2 2.18, Cl3 2.18"}, "bader_charges_e": {"Pd1": 0.68, "Cl3": -0.34}, "moments_muB": {"molecule": 2.0, "Pd1": 1.11, "Cl2": 0.44, "Cl3": 0.44}}, {"state": "the surface without its Pd atom and 2 Cl, with its other metal atoms free to change sites", "formula": "Pd₂₃Cl₄₆", "other_starts_relaxed_by_dft_lie_higher_by_eV": [0.2], "bonded_neighbours_Å": {"Pd7": "Cl54 2.34, Cl42 2.34, Cl66 2.35, Cl57 2.35", "Cl66": "Pd21 2.31, Pd7 2.35", "Cl57": "Pd16 2.31, Pd7 2.35", "Pd21": "Cl66 2.31, Cl40 2.32, Cl62 2.32, Cl65 2.35", "Pd16": "Cl57 2.31, Cl41 2.32, Cl59 2.32, Cl60 2.35"}, "gap_eV": {"r²SCAN+rVV10": 1.15, "HSE06-D3(BJ)": 2.52}, "dipole_e_Å": -0.06}]}, "run_times": ["r²SCAN+rVV10 relaxation in our DFT code, with the learned potential PET-MAD choosing the steps, 9 runs (69 to 73 atoms): 73 to 145 s each on 16 vCPUs (AMD EPYC).", "r²SCAN+rVV10 single point in our DFT code, with a search for lower electronic states, 9 runs (69 to 73 atoms): 281 to 877 s each on 16 vCPUs (AMD EPYC).", "search for low forms with the learned potential PET-MAD and D3(BJ), 5 runs (69 to 73 atoms): 462 to 2,567 s each on 16 vCPUs (AMD EPYC, Intel Xeon).", "search for low forms with the learned potential PET-MAD and D3(BJ) (72 atoms): 935 s on 32 vCPUs (AMD EPYC).", "rev-vdW-DF2 single point in our DFT code, with a search for lower electronic states, 4 runs (69 to 73 atoms): 170 to 435 s each on 16 vCPUs (AMD EPYC, AMD EPYC 9755).", "RPBE single point in our DFT code, with a search for lower electronic states, 4 runs (69 to 73 atoms): 154 to 322 s each on 16 vCPUs (AMD EPYC, Intel Xeon 6975P-C).", "HSE06-D3(BJ) single point in our DFT code, with a search for lower electronic states, 2 runs (69 to 72 atoms): 30 to 31 s each on one H200.", "HSE06-D3(BJ) single point in our DFT code, with a search for lower electronic states, 2 runs (69 to 73 atoms): 34 to 82 s each on one H100.", "search for a molecule's low forms with the learned potential OrbMol-v2, 4 runs (2 to 4 atoms): 8 to 20 s each on 8 vCPUs (AMD EPYC, Intel Xeon).", "r²SCAN+rVV10 relaxation of a molecule in our DFT code, with the learned potential OrbMol-v2 choosing the steps, 6 runs (2 to 4 atoms): 13 to 129 s each on 16 vCPUs (AMD EPYC, Intel Xeon).", "r²SCAN+rVV10 single point of a molecule in our DFT code, with a search for lower electronic states, 6 runs (2 to 4 atoms): 32 to 431 s each on 8 vCPUs (AMD EPYC, Intel Xeon 6975P-C, Intel Xeon Platinum 8488C).", "rev-vdW-DF2 single point of a molecule in our DFT code, with a search for lower electronic states, 4 runs (2 to 4 atoms): 18 to 110 s each on 8 vCPUs (AMD EPYC, Intel Xeon 6975P-C).", "RPBE single point of a molecule in our DFT code, with a search for lower electronic states, 4 runs (2 to 4 atoms): 9 to 45 s each on 8 vCPUs (AMD EPYC, AMD EPYC 9755).", "HSE06-D3(BJ) single point of a molecule in our DFT code, with a search for lower electronic states, 2 runs (2 to 3 atoms): 17 to 20 s each on 8 vCPUs (AMD EPYC).", "ωB97M-V single point of a molecule in our DFT code, with a search for lower electronic states, 2 runs (2 to 3 atoms): 60 to 66 s each on 8 vCPUs (AMD EPYC).", "HSE06-D3(BJ) single point of a molecule in our DFT code, with a search for lower electronic states (4 atoms): 11 s on one H100.", "ωB97M-V single point of a molecule in our DFT code, with a search for lower electronic states (4 atoms): 21 s on one H100.", "HSE06-D3(BJ) single point of a molecule in our DFT code, with a search for lower electronic states (3 atoms): 18 s on one H200.", "ωB97M-V single point of a molecule in our DFT code, with a search for lower electronic states (3 atoms): 37 s on one H200.", "r²SCAN+rVV10 single point of the bulk crystal in our DFT code, with a search for lower electronic states (6 atoms): 10 s on 16 vCPUs (AMD EPYC).", "rev-vdW-DF2 single point of the bulk crystal in our DFT code, with a search for lower electronic states (6 atoms): 7 s on 16 vCPUs (AMD EPYC).", "RPBE single point of the bulk crystal in our DFT code, with a search for lower electronic states (6 atoms): 5 s on 16 vCPUs (AMD EPYC).", "HSE06-D3(BJ) single point of the bulk crystal in our DFT code, with a search for lower electronic states (6 atoms): 12 s on one H200."]}